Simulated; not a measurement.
{"formula": "NbRu2Cu", "space_group": "P4/mmm", "property": "Bader charges", "method": {"name": "r²SCAN, with Bader's analysis of the density", "program": "our DFT code", "known_error": "In our tests on over 100 crystals, our DFT code's and VASP's mean charges of an element differed by 0.01 e in the median, and by about 0.3 e at most, in perchlorates, where our DFT code's match a calculation with all the electrons."}, "notes": ["A Bader charge is not an oxidation state: in a salt it's usually smaller, and in an alloy it also counts how the atoms share the space.", "Our own script averages the atoms' charges, and gives any maximum of the density on a bond between two like atoms of a non-metal or metalloid to those atoms.", "Electrons between the atoms, as in an electride, count as an atom's unless the density has a maximum there."], "caution": "The crystal's structure or ground state is in some doubt; see the notes after the results.", "values": {"mean_charges_e": {"Nb": 1.3, "Ru": -0.56, "Cu": -0.19}, "mean_basin_volumes_Å3": {"Nb": 12.2, "Ru": 16.1, "Cu": 11.7}}, "structure": {"cell": {"a": 3.94, "c": 3.614}, "sites": [["Nb", "1a", 0, 0, 0], ["Ru", "2e", 0, 0.5, 0.5], ["Cu", "1c", 0.5, 0.5, 0]], "relaxed_in": "r²SCAN", "starting_structure": "a calculated one from the Alexandria database"}, "ground_state": {"method": "r²SCAN", "program": "our DFT code", "energy_above_hull_meV_per_atom": 87, "magnetic_order": "ferromagnetic"}, "notes_on_the_results": {"notes": ["The remaining notes are on the crystal's structure and ground state.", "DFT often gives a metal weak moments that the real one lacks, so this one's may not be real.", "The ground state leaves out spin–orbit coupling, which is strong on Ru, and can change or remove the moments, and with them the order and any gap."]}, "run_times": {"this_property": ["Our DFT code, r²SCAN single point with Bader charges (4 atoms, 3,718 k-points, spin-polarised): 60 s on 4 vCPUs (AMD EPYC)."]}}